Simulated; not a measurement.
{"formula": "TlAcTa2O7", "space_group": "P4/mmm", "property": "spin–orbit splittings at the band edges", "method": {"name": "r²SCAN with spin–orbit coupling", "program": "dft", "known_error": "In our tests on 11 semiconductors with no atom heavier than tellurium, r²SCAN's split-off energies were typically 5% under the measured ones (in Carrier and Wei, arXiv:cond-mat/0403409), while its gaps are usually too narrow, and its spin splittings have had only one test against measurement (Sakano et al., arXiv:1205.3005)."}, "notes": ["The bands, and so the gap, were made self-consistent with spin–orbit coupling, with no atom moved.", "The crystal has an inversion, which with time reversal keeps every level twofold, so no band's spins are split.", "The remaining notes are on the crystal's structure and ground state.", "The gap in r²SCAN is typically 20 to 30% too narrow, by our tests."], "structure": {"cell": {"a": 3.89, "c": 11.292}, "sites": [["Tl", "1a", 0, 0, 0], ["Ac", "1b", 0, 0, 0.5], ["Ta", "2h", 0.5, 0.5, 0.2902], ["O", "1d", 0.5, 0.5, 0.5], ["O", "2h", 0.5, 0.5, 0.1325], ["O", "4i", 0, 0.5, 0.3276]], "relaxed_in": "r²SCAN", "starting_structure": "a calculated one from the Alexandria database"}, "values": {"r²SCAN_gap_without_the_coupling_eV": 2.87, "r²SCAN_gap_with_the_coupling_eV": 2.77, "valence_top_at": "A", "conduction_bottom_at": "Z", "valence_spin_splitting_meV": 0, "valence_spin_splitting_coefficient_α_eV_Å": 0, "conduction_spin_splitting_meV": 0, "conduction_spin_splitting_coefficient_α_eV_Å": 0}, "ground_state": {"method": "r²SCAN", "program": "dft", "energy_above_hull_meV_per_atom": 41, "magnetic_order": "none"}, "notes_on_the_results": {"notes": ["Without the coupling, neither edge is a threefold level that lies clear of the other bands, so no split-off energy is given."]}, "run_times": {"this_property": ["r²SCAN+SOC single point with band energies (11 atoms, 50 k-points, with a search for the band edges over many further k-points): 86 s on 16 vCPUs (Intel Xeon)."]}}